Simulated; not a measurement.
{"formula": "CuC2N3", "space_group": "Cmcm", "property": "surface energy and band edges", "of": {"face": "(1 0 0)", "termination": "CuC2N3, with CuC2N3 at 1.68 Å beneath it as cut"}, "method": {"name": "r²SCAN+rVV10 on a slab, with HSE06 for the band edges that are marked so", "program": "dft", "known_error": "In our tests on ten faces, ionisation energies were on average 0.4 eV off in HSE06 and 0.8 in r²SCAN, and up to 1.1 and 1.7 too low (MgO), and seven faces' affinities 0.3 and 0.4 eV off on average, and up to 0.9 and 1.2; the surface energy is untested."}, "notes": ["Layers, chains or molecules can stay where the learned potential left them, with forces under the limit, so the outer atoms' moves are unsure.", "The cut breaks no bond between nearest neighbours.", "The slab is bare and stoichiometric. A learned potential (PET-OMat) chose its cut and starting positions, from which r²SCAN+rVV10 relaxed it, with its middle held. A reconstruction may have been missed.", "The remaining notes are on the crystal's structure and ground state.", "The gap in r²SCAN+rVV10 is typically 20 to 30% too narrow, by our tests."], "structure": {"cell": {"a": 3.37, "b": 5.791, "c": 15.611}, "sites": [["Cu", "4a", 0, 0, 0], ["C", "8f", 0, 0.1842, 0.1767], ["N", "4c", 0, 0.2846, 0.25], ["N", "8f", 0, 0.1197, 0.1059]], "relaxed_in": "r²SCAN+rVV10", "starting_structure": "a calculated one from the Materials Cloud three-dimensional crystals database, as copied in the data set Massive Atomic Diversity", "slab": {"atoms": 120, "thickness_A": 16.9, "surface_cell": {"a": 5.79, "b": 15.61, "gamma": 90.0}}}, "values": {"surface_energy_J_per_m2": 0.19, "ionisation_energy_eV": 5.75, "electron_affinity_eV": 3.47, "ionisation_energy_hse06_eV": 6.51, "electron_affinity_hse06_eV": 3.11, "gap_at_face_eV": 2.29, "tensile_surface_stress_averaged_over_directions_N_per_m": 0.0, "outer_atoms_move_out_from_slab_middle_A": {"C": 0.03, "N": {"least": -0.06, "greatest": 0.16}, "Cu": -0.22}}, "ground_state": {"method": "r²SCAN+rVV10", "program": "dft", "energy_above_hull_meV_per_atom": 346, "magnetic_order": "none"}, "run_times": {"this_property": ["The learned potential PET-OMat, first guess at the structure, which DFT may not use (12 atoms): 10 s on 4 vCPUs (AMD EPYC).", "The learned potential PET-OMat, screening and relaxations of candidate slabs, 3 runs (at most 128 atoms): from 95 s (1 face) to 9.2 min (13 faces) on 16 vCPUs (AMD EPYC), summing to 13 min.", "r²SCAN+rVV10 relaxation in a fixed cell, 6 runs (cell with vacuum): from 23 s (48 atoms, 10 k-points, 5 steps) to 46 s (72 atoms, 10 k-points, 4 steps) on 16 vCPUs (AMD EPYC), summing to 3.4 min.", "r²SCAN+rVV10 single point, 7 runs (cell with vacuum): from 12 s (84 atoms, 3 k-points) to 39 s (120 atoms, 8 k-points) on 16 vCPUs (AMD EPYC), summing to 2.8 min.", "r²SCAN+rVV10 single point, 5 runs: from 10 s (12 atoms, 108 k-points) to 23 s (48 atoms, 4 k-points, cell with vacuum) on 4 vCPUs (AMD EPYC), summing to 77 s.", "r²SCAN+rVV10 single point with band energies, 3 runs (cell with vacuum): from 47 s (72 atoms, 12 k-points, bands at 23 k-points) to 91 s (120 atoms, 8 k-points, bands at 18 k-points) on 16 vCPUs (AMD EPYC), summing to 3.3 min.", "r²SCAN+rVV10 single point with band energies (12 atoms, 60 k-points, bands at 1 k-point): 8 s on 4 vCPUs (AMD EPYC).", "HSE06 single point with band energies (12 atoms, 60 k-points, bands at 2 k-points): 9 s on 16 vCPUs (AMD EPYC).", "HSE06 single point, 3 runs (cell with vacuum): from 4.1 min (48 atoms, 4 k-points) to 21 min (84 atoms, 3 k-points) on 16 vCPUs (AMD EPYC), summing to 30 min.", "Together these used 14 vCPU-hours.", "These runs were for 3 cuts of its faces together."]}}